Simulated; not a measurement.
{"film": "amorphous InGaZnO₄ (cooled at 270 K/ps)", "defect": "one N in place of an O", "series": "N atoms in place of O in amorphous InGaZnO₄ (cooled at 270 K/ps), from site to site", "method": "Plane-wave PAW DFT in our DFT code, at the one k-point (¼, ¼, ¼) and at the film's own fixed lattice. r²SCAN found the structures, with the middle of a smooth cutoff at 330 eV in the searches and then at 540 eV. HSE06, DD-PBE0 and HISS are single points at those structures, at 510 eV. DD-PBE0 has 1/ε∞ = 0.279 of exact exchange, by the film's calculated ε∞, and HISS is a double range-separated hybrid. An even number of electrons was relaxed without spin, and then tested for a lower magnetic state in r²SCAN, but not in the hybrids. \"HSE06, relaxed\" is no single point, but has each structure converged again in HSE06. At each charge DFT relaxed starting structures about the site. Where a first round of those gave a form of the wanted sort, with an even number of electrons, a learned potential proposed more. The lowest form of that sort was taken, which needn't be the lowest in the cell. Where hops were searched, it then settled, step by step, into any lower minimum that it reaches with its charge kept, either over less than 0.2 eV or, if that minimum is no hop away, by a way no higher than its lowest hop. The film wasn't annealed about it. At −1 it's the ion N³⁻ at the chosen O's site, or within 2.5 Å of it. At 0 that N has one hole, and at +1 it's bonded to a neighbouring O, wherever the two then lie. A lone N with two holes, or one that is bonded to several O, wasn't searched. A single hole counts as trapped if two atoms have at least 0.45 of its spin in r²SCAN, by Hirshfeld's moments. r²SCAN tends to spread a hole, and to distort the film too little about it. It may find none where a hybrid would, and the hybrids' single points may bind one too weakly. That, or a missed form, would make the correlation energy U too low. A formation energy has the Fermi level at the same method's conduction edge, counts N from ½N₂ and O from ½O₂ at rest, and has Kumagai and Oba's correction for a charge's images. A level (q/q′) is the Fermi level at which those charges' lowest forms tie. Unless they say otherwise, levels are counted from the same method's conduction edge in the perfect cell, with its atoms at rest, so a positive one is in the band. The valence edge is that cell's highest filled level, and a level under it means that the holes would rather be in the band. Two charges' forms may lie at different places, and what is calculated from both then includes the energy of that move. The edges are from a 2×2×2 mesh through Γ. Electrons that spread over more than a quarter of the atoms are the band's, and give no value. Atoms' charges and spins, lengths and harmonic wavenumbers are r²SCAN's, the last with all but the defect's own atoms held. A free energy adds the ideal gases, those atoms' modes and an O₂'s spin states, less the chosen O's three modes for each O of the film that those atoms include or replace, and no other change in the film's vibrations or edges. To see whether the glass itself had relaxed, each of r²SCAN's forms was undone and relaxed, which can miss a gain. A form one hop away wasn't, and may include one. It's the end of a hop that was recorded, and others may end lower. In, Ga and Zn count as bonded to O, F or N within 2.65, 2.35 and 2.5 Å, and to Cl within 0.35 more. Two anions are bonded within 2.1 Å, or 2.3 with Cl. A metal's count of O leaves out an added O₂. Its bond to O is broken or made if it passes that length by 0.15 Å on both sides. Coordinates are in Å from the middle of the defect's anions, or from the O that has most of a lone hole, as are a form's distances to the chosen site and to other forms. The film's change leaves out any atom that is added or taken out, with its bonds.", "film's_making": "The film is modelled by 8 cubic, periodic and stoichiometric cells of 168 atoms, with no surface and no hydrogen of their own. A learned potential cooled each from a melt, at 270 K/ps from 1,900 to 700 K, at no pressure. r²SCAN relaxed the cells to zero pressure, though a cube keeps a shear stress of about 1 GPa, and aged them: it put a vacancy (neutral, and +2) or a proton at each O, or a hydride beside each metal atom, relaxed, undid that and relaxed again, and kept any form that was over 0.04 eV lower with no O–O or metal–metal bond. A wider search can still find lower ones. A sputtered or ALD film isn't made so, and its structure may differ.", "known_errors": "At 30 sites of ten such defects in three compositions, r²SCAN's search was repeated with up to twice the starts and other random shakes. Of their 55 forms, 51 kept their energy within 0.05 eV. The other four differed by 0.3 to 0.5 eV (20 to 35% of r²SCAN's mean gap), two each way, so a search can miss a lower form. In cells four times as large, relaxed again in r²SCAN at the lower cutoff and with no new search, 55 formation energies moved by 0.13 eV, and 39 levels by 0.12 (root mean squares; both about 9% of that gap). Those of charged added O, of two holes and of two trapped electrons moved by up to 0.5. At the same structures, 16 r²SCAN levels differed in VASP by 0.04 eV, and 47 formation energies by 0.08 (root mean squares; 3 and 6% of that gap). From each method's conduction edge, 27 two-electron levels of added O, and of N, F or Cl in an O's place, lay on average 0.60 eV higher in r²SCAN than in the RPA with G₀W₀'s edge, and 0.42 higher in HSE06 (20 and 14% of G₀W₀'s gap). DD-PBE0's and HISS's differed from the RPA's by 2 and 4% of it (root mean squares).", "lab_check": "No energy or level of this defect in an amorphous film was compared with a measurement, so those and their trends with composition are unchecked. In crystals, the enthalpies of making Zn₃N₂, GaN and InN from their metals' oxides and N₂, with O₂ given off, were compared with measured ones, at 298 K and with r²SCAN's harmonic modes. HSE06's were 8% too low (0.39 eV for each N; a root mean square), which misses our bar of 0.2 eV, DD-PBE0's 8%, r²SCAN's 6% and HISS's 3%. HSE06's changes between metals were off by 22% of the measured changes, within our bar of 50%. In crystalline ZnO, the (0/−1) level's depth under the conduction edge was compared with a measured optical threshold. HSE06's was 45% too shallow (0.95 eV), which misses our bar of 0.3 eV, r²SCAN's 72%, DD-PBE0's 30% and HISS's 27%, though a threshold can overstate a level's depth. There HSE06 puts most of the neutral form's hole on N, as is observed. The level's change between oxides is unchecked. HSE06's gap of amorphous InGaZnO₄ is 21% under measured ones, and DD-PBE0's and HISS's are 8 to 9% over.", "cell": {"atoms": "In24 Ga24 Zn24 O96", "side_Å": 12.91, "film's_density_g/cm³": 5.75}, "site": "cell 5, site 145 (InGaZn2), an O that was chosen at random, apart from its cell's others, though its defect then led to a lower form of the cell", "that_O_in_the_perfect_film": {"its_metals_(and_how_many_O_each_has)": "Zn at 2.00 Å (4 O), Zn at 2.00 Å (4 O), In at 2.09 Å (7 O), Ga at 2.26 Å (5 O)", "Bader_charge_e": -1.29, "electron's_potential_energy_over_the_mean_at_O_eV": 0.16, "atoms_within_3.5_Å_of_it_xyz": "O 0.00 0.00 0.00; Zn 0.34 0.75 1.82; Zn 1.39 -1.40 -0.37; In -0.25 0.50 -2.01; Ga -2.19 -0.29 0.46; O -1.35 -0.34 2.14; O -2.44 0.69 -1.12; O 1.41 -1.02 -2.39; O 1.71 -0.49 2.46; O 0.27 -3.00 -0.78; O 2.00 1.56 -1.85; O -2.65 -1.94 -0.36; O 2.48 1.99 1.14; O -1.85 2.81 0.55; O 3.30 -0.85 -0.28; O -1.37 -1.04 -2.96"}, "cell's_gap_eV": {"r²SCAN": 1.15, "HSE06": 2.28, "DD-PBE0": 3.25, "HISS": 3.16, "HSE06, relaxed": 2.36}, "calculated_static_permittivity_in_the_correction": 12.3, "charges": [{"charge": "+1", "starting_structures": "42", "it_is": "N bonded to an O", "bonds": ["O–N at 1.548 Å"], "its_anions": [{"atom": "O", "its_metals_(and_how_many_O_each_has)": "Ga at 1.83 Å (4 O), In at 2.23 Å (6 O), Zn at 2.44 Å (4 O)", "Bader_charge_e": -0.93}, {"atom": "N", "its_metals_(and_how_many_O_each_has)": "Zn at 1.92 Å (4 O), In at 2.19 Å (4 O)", "Bader_charge_e": -0.81}], "from_the_chosen_site_Å": 2.16, "film's_change": {"furthest_move": "In by 1.24 Å", "move_over_0.5_Å": "3 In, 12 O, 2 Zn and 2 Ga", "bonds_broken": "6 In–O, 2 Ga–O and 2 Zn–O", "bonds_made": "4 In–O, 3 Ga–O and 4 Zn–O"}, "atoms_within_3.5_Å_xyz": "O -0.20 -0.60 -0.44; N 0.20 0.60 0.44; Ga -1.44 -1.26 0.74; Zn 2.04 0.10 0.20; In -0.13 2.39 -0.78; In 0.42 -0.51 -2.58; O -0.90 1.22 -2.36; O 2.30 0.07 -1.83; O -2.84 -0.08 0.94; O -0.92 -1.45 2.47; Ga -2.32 1.63 1.42; O -0.92 1.84 2.62; O -2.31 2.53 -0.23; Ga -0.66 0.20 3.39; O -1.78 -2.98 0.09", "its_own_atoms'_wavenumbers_cm⁻¹": [719, 634, 539, 437, 263, 240], "highest_filled_Kohn–Sham_level,_where_it's_over_the_valence_edge_and_lies_at_the_defect,_from_the_conduction_edge_eV": {"r²SCAN": -0.99, "HSE06": -1.97, "DD-PBE0": -2.92, "HISS": -2.83, "HSE06, relaxed": -1.86}, "formation_energy_eV": {"r²SCAN": 4.66, "HSE06": 4.72, "DD-PBE0": 5.15, "HISS": 5.26, "HSE06, relaxed": 4.75}, "of_which_the_images'_correction_in_r²SCAN_eV": 0.06, "to_add_for_a_free_energy_eV": {"against": "1 bar of N₂ and 0.2 bar of O₂"}}, {"charge": "0", "starting_structures": "8, of which 2 shared their charge with a band, or had no bond to hold it", "its_anions": [{"atom": "N", "its_metals_(and_how_many_O_each_has)": "Zn at 1.92 Å (3 O), Zn at 1.97 Å (3 O), In at 2.10 Å (6 O)", "Bader_charge_e": -1.1, "spin": 0.79}], "atoms_with_at_least_0.1_of_the_hole's_spin": [{"atom": "N", "its_metals_(and_how_many_O_each_has)": "Zn at 1.92 Å (3 O), Zn at 1.97 Å (3 O), In at 2.10 Å (6 O)", "Bader_charge_e": -1.1, "spin": 0.79, "is_the_defect's_own_atom": true}], "from_the_chosen_site_Å": 0.56, "film's_change": {"furthest_move": "O by 0.43 Å"}, "atoms_within_3.5_Å_xyz": "N 0.00 0.00 0.00; Zn -0.07 0.50 1.85; Zn 0.97 -1.67 -0.39; In -0.75 0.16 -1.96; O -1.67 -0.85 1.77; O 1.64 1.25 -1.88; O 0.99 -1.37 -2.43; O 1.30 -0.78 2.55; O 2.17 1.70 1.14; Ga -2.97 -0.76 0.49; O -2.91 0.28 -1.05; O 2.92 -1.18 -0.31; Ga 2.03 2.42 -0.53; O -0.21 -3.28 -0.73; O -1.07 2.19 -2.36; Ga -1.17 3.10 -0.76", "formation_energy_eV": {"r²SCAN": 4.29, "HSE06": 4.32, "DD-PBE0": 4.31, "HISS": 4.3, "HSE06, relaxed": 4.35}}, {"charge": "−1", "starting_structures": "24", "it_is": "a nitride ion", "its_anions": [{"atom": "N", "its_metals_(and_how_many_O_each_has)": "Zn at 1.95 Å (3 O), Zn at 1.98 Å (3 O), Ga at 1.98 Å (4 O), In at 2.10 Å (5 O)", "Bader_charge_e": -1.54}], "from_the_chosen_site_Å": 0.2, "film's_change": {"furthest_move": "O by 0.33 Å", "bonds_made": "1 Zn–O"}, "atoms_within_3.5_Å_xyz": "N 0.00 0.00 0.00; Zn 0.48 0.77 1.72; Zn 1.44 -1.29 -0.44; Ga -1.94 -0.21 0.35; In -0.17 0.53 -2.03; O -1.24 -0.23 2.35; O -2.37 0.74 -1.29; O 1.54 -0.96 -2.51; O 1.91 -0.43 2.41; O -2.50 -1.88 -0.46; O 0.44 -2.99 -0.96; O 2.16 1.61 -1.95; O -1.76 2.90 0.40; Ga -1.25 -3.18 -0.29; O -1.23 -0.98 -3.12", "its_own_atoms'_wavenumbers_cm⁻¹": [681, 583, 393], "highest_filled_Kohn–Sham_level,_where_it's_over_the_valence_edge_and_lies_at_the_defect,_from_the_conduction_edge_eV": {"HSE06": -1.78, "DD-PBE0": -2.72, "HISS": -2.56, "HSE06, relaxed": -1.88}, "formation_energy_eV": {"r²SCAN": 4.11, "HSE06": 3.87, "DD-PBE0": 3.48, "HISS": 3.66, "HSE06, relaxed": 3.85}, "of_which_the_images'_correction_in_r²SCAN_eV": 0.12, "to_add_for_a_free_energy_eV": {"against": "1 bar of N₂ and 0.2 bar of O₂", "100 °C": -0.04}}], "between_the_charges'_forms_in_r²SCAN_Å": {"+1 and 0": 2.6, "+1 and −1": 2.1, "0 and −1": 0.7}, "levels_from_the_conduction_edge_eV": {"(+1/−1)": {"r²SCAN": -0.28, "HSE06": -0.42, "DD-PBE0": -0.83, "HISS": -0.8, "HSE06, relaxed": -0.45}, "(+1/0)": {"r²SCAN": -0.38, "HSE06": -0.39, "DD-PBE0": -0.84, "HISS": -0.96, "HSE06, relaxed": -0.4}, "(0/−1)": {"r²SCAN": -0.18, "HSE06": -0.46, "DD-PBE0": -0.83, "HISS": -0.64, "HSE06, relaxed": -0.5}}, "those_levels_over_the_valence_edge_eV": {"(+1/−1)": {"r²SCAN": 0.88, "HSE06": 1.86, "DD-PBE0": 2.42, "HISS": 2.36, "HSE06, relaxed": 1.91}, "(+1/0)": {"r²SCAN": 0.78, "HSE06": 1.89, "DD-PBE0": 2.42, "HISS": 2.19, "HSE06, relaxed": 1.96}, "(0/−1)": {"r²SCAN": 0.98, "HSE06": 1.82, "DD-PBE0": 2.42, "HISS": 2.52, "HSE06, relaxed": 1.86}}, "correlation_energy_U,_the_second_electron's_level_less_the_first's_eV": {"r²SCAN": 0.2, "HSE06": -0.06, "DD-PBE0": 0.0, "HISS": 0.32, "HSE06, relaxed": -0.1}, "stablest_of_these_charges_at_the_conduction_edge,_before_any_hop": {"r²SCAN": "−1", "HSE06": "−1", "DD-PBE0": "−1", "HISS": "−1", "HSE06, relaxed": "−1"}, "those_methods_agree_on_it": true, "notes": ["Adding this defect and undoing it lowered the cell by 1.51 eV in r²SCAN, so the search began again from the lower cell, in which the chosen O may have moved, and all values are counted from that.", "At charge +1, the film doesn't go back once the defect is undone, but in r²SCAN stays 0.12 eV over where it began."], "note_on_the_runs": "A run of rough relaxations has up to four, with the time of all and the steps of the longest.", "run_times": ["rough r²SCAN relaxations of a search, in our DFT code, 116 runs (168 atoms): 57 to 2,616 s each on 4 vCPUs (AMD EPYC, Intel Xeon).", "relaxations with a learned potential, and not DFT, 8 runs (168 atoms): 5 to 10 s each on one shared H100.", "r²SCAN relaxation and single point, in our DFT code, 8 runs (168 atoms): 201 to 652 s each on 8 vCPUs (AMD EPYC, Intel Xeon).", "single points in HSE06, DD-PBE0, HISS, with the search for lower states, in our DFT code, 4 runs (168 atoms): 42 to 92 s each on one H100.", "HSE06 relaxation and single point, in our DFT code, 4 runs (168 atoms): 25 to 54 s each on one H100.", "r²SCAN force constants by finite differences, in our DFT code, 3 runs (168 atoms): 192 to 758 s each on 8 vCPUs (AMD EPYC, Intel Xeon).", "the molecule N₂ in each method, with its modes, in our DFT code (2 atoms): 132 s on 8 vCPUs (AMD EPYC).", "the molecule O₂ in each method, in our DFT code (2 atoms): 69 s on one H200.", "rough r²SCAN relaxations of a search, in our DFT code (168 atoms): 64 s on 8 vCPUs (AMD EPYC).", "single points in r²SCAN, HSE06, DD-PBE0, HISS, with the search for lower states, in our DFT code (168 atoms): 128 s on one H100.", "single points in HSE06, with the search for lower states, in our DFT code (168 atoms): 40 s on one H100."]}